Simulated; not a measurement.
{"formula": "KScO2", "space_group": "R-3m", "property": "point defect", "of": {"defect": "N on O's site"}, "method": {"name": "r²SCAN supercell at one k-point, searched from several starting structures in PBEsol, corrected for its size, and set against HSE06's band edges", "program": "VASP 6.6.1, with our DFT code for the band edges and the permittivity, and pydefect 0.10.1 for the correction", "known_error": "Twenty-four acceptors' levels were 0.26 eV from measured ones on average, and mostly too deep; formation energies were 0.5 eV off for Schottky and Frenkel pairs, nearly all in halides, and a like calculation of neutral oxygen vacancies was 0.8 eV off."}, "notes": ["Charges from +3 to −1 were calculated, in a supercell of 64 atoms whose images lie 9.6 Å apart. There, at one mean-value k-point, away from Γ, VASP relaxed 20 defect structures with PBEsol, and then, with r²SCAN, the best at each charge that the defect held. A relaxation stops, often at its first step in the second functional, once it is predicted to gain under 4 meV more in the first or 8 meV in the second, and that gain is counted. One that runs out of steps may have up to 50 meV left. The size correction (after Kumagai and Oba) uses a static permittivity of 8.4 to 19.0 by axis.", "The remaining notes are on the crystal's structure and ground state.", "The gap in r²SCAN is typically 20 to 30% too narrow, by our tests."], "caution": "Some of these results are doubtful; see the notes after them.", "values": {"host_band_gap_eV": 5.36, "stable_charges": [3, 2, 1, 0, -1], "transition_levels": [{"charges": "+3/+2", "above_valence_band_eV": 0.41, "below_conduction_band_eV": 4.95}, {"charges": "+2/+1", "above_valence_band_eV": 1.02, "below_conduction_band_eV": 4.35}, {"charges": "+1/0", "above_valence_band_eV": 1.31, "below_conduction_band_eV": 4.05}, {"charges": "0/-1", "above_valence_band_eV": 2.16, "below_conduction_band_eV": 3.21}], "formation_energy_with_fermi_level_at_valence_band_top_eV": {"+3": -0.42, "+2": 0.0, "+1": 1.01, "0": 2.33, "-1": 4.49}, "formation_energy_with_fermi_level_in_mid_gap_eV": 1.8, "growth_for_these_energies": {"favours_the_defect": "most", "chemical_potentials_from_elements_at_0_K_eV": {"N": -1.03, "O": -4.38}, "in_equilibrium_with": ["elemental K", "N₂ gas at 1000 K and 1 bar", "solid ScN from the Materials Project"]}, "unpaired_electrons": {"+3": 2, "+2": 1, "+1": 2, "0": 1, "-1": 0}, "capture_of_a_carrier": {"charge_before": 0, "captures": "electron", "zero_phonon_line_eV": 3.21, "relaxation_energy_eV": 1.1, "mean_phonon_energy_meV": 58, "huang_rhys_factor": 19.1, "classical_barrier_to_nonradiative_capture_eV": 1.01, "emission_peak_if_radiative_eV": 2.11, "emission_width_at_300_K_eV": 0.66}}, "structure": {"cell": {"a": 3.213, "c": 18.314}, "sites": [["K", "3a", 0, 0, 0], ["Sc", "3b", 0, 0, 0.5], ["O", "6c", 0, 0, 0.226]], "relaxed_in": "r²SCAN", "starting_structure": "a calculated one from the Materials Project"}, "ground_state": {"method": "r²SCAN", "program": "our DFT code", "energy_above_hull_meV_per_atom": 0, "magnetic_order": "none"}, "notes_on_the_results": {"notes": ["Aligned by the mean electrostatic potential, HSE06's valence-band top lies 0.71 eV below r²SCAN's, and its conduction-band bottom 0.48 eV above r²SCAN's, whose gap is 4.18 eV with the supercell's settings. Unless it is said below, a deep level stays put while those edges move, so its depth changes by that edge's shift.", "At a charge of −1, it has 3 Sc at 2.08 Å and 3 K at 2.71 Å, where O had 3 Sc at 2.15 Å and 3 K at 2.70 Å. At a charge of 0, with one unpaired electron and 73% of the atoms' spin on one N, it has 3 Sc at 2.20 Å and 3 K at 2.70 Å, where O had 3 Sc at 2.15 Å and 3 K at 2.70 Å. At a charge of +1, with two unpaired electrons and 70% of the atoms' spin on one N, it has 3 Sc at 2.25 to 2.34 Å and 3 K at 2.72 to 2.78 Å, where O had 3 Sc at 2.15 Å and 3 K at 2.70 Å. At a charge of +2, with one unpaired electron and 62% of the atoms' spin on one N, it has 1 O at 1.42 Å, 2 Sc at 2.13 Å and 1 K at 2.81 Å, where O had 3 Sc at 2.15 Å and 3 K at 2.70 Å (of which 2 K are now 3.22 Å away and 1 Sc is now 2.58 Å away), and lies 0.7 Å off the site, and one O atom has moved 0.7 Å towards the defect's site. At a charge of +3, with two unpaired electrons and 54% of the atoms' spin on one N, it has 1 O at 1.32 Å and 2 Sc at 2.20 Å, where O had 3 Sc at 2.15 Å and 3 K at 2.70 Å (of which 3 K are now 2.92 to 3.28 Å away and 1 Sc is now 2.56 Å away), and lies 0.7 Å off the site, and one O atom has moved 0.8 Å towards the defect's site.", "At a charge of 0 the defect can capture an electron from the conduction-band bottom, which frees 3.21 eV. The atoms then move, by 1.5 amu^½ Å in mass-weighted distance, and give 1.10 eV to phonons, so the emission peaks at 2.11 eV. Of that relaxation, 0.43 eV is the correction for the cell's size, mostly for the ions' polarisation beyond it. The motion and its forces are only those within the cell. By the forces that set off that motion, the phonons' mean energy is 58 meV, and so the Huang–Rhys factor is 19. That makes the band 0.59 eV wide at half its height in the cold, and 0.66 eV at 300 K. The two states' parabolas cross 1.0 eV up, which is the classical barrier to capture without light. Any error in HSE06's gap passes into these energies. Stiff modes rule the phonons' mean energy, so the Huang–Rhys factor is a lower bound. In our tests in GaN, this method's emission peaks were 0.15 to 0.9 eV too low.", "N₂ and O₂ are taken as no richer than at 1000 K and 1 bar, and all else is at 0 K. With the Fermi level less than 0.14 eV above the valence-band top, or less than 0.88 eV below the conduction-band bottom, its energy is below zero, so it would form until it had pushed the Fermi level back.", "The level (+3/+2) lies inside r²SCAN's own valence band, and would leave the gap if it moved with that edge to HSE06's. By this method, the last hole at a charge of +3 is bound hardly more deeply, if at all, than one that traps itself in the perfect crystal, which gains 0.43 eV with its self-interaction avoided. So it may belong or pass to the host, and that charge may not be stable. Each charge's spin was chosen at a k-point that splits degenerate levels, and in PBEsol unless another came close there, so a higher one may be the true one. Only the nearest neighbours are listed, so longer bonds may be left out. HSE06 often makes so wide a gap too narrow, by a few tenths of an eV or, in the widest, by over 2 eV, so levels may lie further from one edge or both than is given, and one just inside the true gap may be missed. The edges' error also passes into the formation energies of charged states, and of those with a shallow or localised carrier."]}, "run_times": {"this_property": ["Our DFT code, r²SCAN single point (4 atoms, 196 k-points): 2 s on 4 vCPUs (AMD EPYC).", "Our DFT code, HSE06 single point with band energies (4 atoms, 100 k-points, bands at 4 k-points): 77 s on 16 vCPUs (Intel Xeon).", "Our DFT code, r²SCAN single point with band energies (4 atoms, 432 k-points, bands at 4 k-points): 4 s on 4 vCPUs (AMD EPYC).", "Our DFT code, r²SCAN DFPT Γ-point phonons, permittivity and Born charges with their ground state (4 atoms, 196 k-points, further k-points of its own for the field's response): 13 s on 4 vCPUs (AMD EPYC).", "pydefect, finite-size charge corrections, 25 runs: 2 to 3 s each on 4 vCPUs (AMD EPYC), summing to 56 s.", "Its runs, timed or not, include those on the perfect crystal, and any on an element, but not those behind its hull of competing phases."]}}